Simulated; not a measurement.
{"formula": "C17H17ClO4", "space_group": "P-1", "property": "spin–orbit splittings at the band edges", "method": {"name": "r²SCAN with spin–orbit coupling", "program": "dft", "known_error": "In our tests on 11 semiconductors with no atom heavier than tellurium, r²SCAN's split-off energies were typically 5% under the measured ones (in Carrier and Wei, arXiv:cond-mat/0403409), while its gaps are usually too narrow, and its spin splittings have had only one test against measurement (Sakano et al., arXiv:1205.3005)."}, "notes": ["The bands, and so the gap, were made self-consistent with spin–orbit coupling, with no atom moved.", "The crystal has an inversion, which with time reversal keeps every level twofold, so no band's spins are split.", "The remaining notes are on the crystal's structure and ground state.", "In a crystal of molecules, the gap in r²SCAN+rVV10 was typically 35 to 45% narrower than by G₀W₀ in our tests."], "structure": {"cell": {"a": 6.717, "b": 8.732, "c": 12.561, "alpha": 91.7, "beta": 100.66, "gamma": 96.01}, "sites": [["C", "2i", 0.0159, 0.1178, 0.3546], ["C", "2i", 0.0129, 0.8265, 0.0495], ["C", "2i", 0.0271, 0.7125, 0.9725], ["C", "2i", 0.0175, -0.0009, 0.275], ["C", "2i", 0.085, 0.4995, 0.8133], ["C", "2i", 0.1504, 0.901, 0.5839], ["C", "2i", 0.1714, 0.2447, 0.3708], ["C", "2i", 0.1807, 0.3737, 0.4535], ["C", "2i", 0.1701, 0.0032, 0.2118], ["C", "2i", 0.1744, 0.8723, 0.135], ["C", "2i", 0.2043, 0.6397, 0.9819], ["C", "2i", 0.3147, 0.2467, 0.3037], ["C", "2i", 0.318, 0.1305, 0.2242], ["C", "2i", 0.3127, 0.8134, 0.4468], ["C", "2i", 0.3484, 0.7945, 0.1445], ["C", "2i", 0.3643, 0.6789, 0.0699], ["C", "2i", 0.4714, 0.1502, 0.1517], ["H", "2i", 0.0424, 0.4312, 0.4374], ["H", "2i", 0.0633, 0.5429, 0.1683], ["H", "2i", 0.072, 0.6036, 0.7673], ["H", "2i", 0.0999, 0.3194, 0.0936], ["H", "2i", 0.1253, 0.1174, 0.9584], ["H", "2i", 0.1371, 0.4096, 0.7671], ["H", "2i", 0.1909, 0.3307, 0.5348], ["H", "2i", 0.2173, 0.1053, 0.6903], ["H", "2i", 0.3109, 0.4582, 0.453], ["H", "2i", 0.3415, 0.9314, 0.4238], ["H", "2i", 0.2663, 0.7348, 0.3756], ["H", "2i", 0.3735, 0.8549, 0.8035], ["H", "2i", 0.4408, 0.0624, 0.0859], ["H", "2i", 0.4713, 0.264, 0.118], ["H", "2i", 0.4491, 0.7816, 0.4987], ["H", "2i", 0.4745, 0.8272, 0.2113], ["H", "2i", 0.4997, 0.6195, 0.0772], ["O", "2i", 0.1221, 0.1243, 0.7407], ["O", "2i", 0.1443, 0.7971, 0.5038], ["O", "2i", 0.2352, 0.5304, 0.9096], ["O", "2i", 0.2904, 0.0081, 0.6038], ["Cl", "2i", 0.5047, 0.4034, 0.3148]], "relaxed_in": "r²SCAN+rVV10", "starting_structure": "a measured one from the Crystallography Open Database"}, "values": {"r²SCAN_gap_without_the_coupling_eV": 2.57, "r²SCAN_gap_with_the_coupling_eV": 2.57, "valence_top_at": "Γ", "conduction_bottom_at": "Γ", "valence_spin_splitting_meV": 0, "valence_spin_splitting_coefficient_α_eV_Å": 0, "conduction_spin_splitting_meV": 0, "conduction_spin_splitting_coefficient_α_eV_Å": 0}, "ground_state": {"method": "r²SCAN+rVV10", "program": "dft", "energy_above_hull_meV_per_atom": 198, "magnetic_order": "none"}, "notes_on_the_results": {"notes": ["Without the coupling, neither edge is a threefold level that lies clear of the other bands, so no split-off energy is given.", "The remaining notes are on the crystal's structure and ground state.", "Its volume ends 6% smaller and its cell's b ends 9% shorter than in the measured structure from which it began. The calculation leaves out thermal and zero-point expansion."]}, "run_times": {"this_property": ["r²SCAN single point, 2 runs (78 atoms): 14 s (18 k-points) and 41 s (72 k-points) on 16 vCPUs (Intel Xeon).", "r²SCAN single point with band energies, 2 runs (78 atoms, 18 k-points): 30 s (bands at 30 k-points) and 59 s (bands at 85 k-points) on 16 vCPUs (Intel Xeon).", "r²SCAN+SOC single point with band energies (78 atoms, 18 k-points, with a search for the band edges over many further k-points): 49 s on 16 vCPUs (Intel Xeon).", "Together these used 51 vCPU-minutes."]}}